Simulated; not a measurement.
{"formula": "Sr2Rh4AuSn3", "space_group": "P-4m2", "property": "Bader charges", "method": {"name": "r²SCAN, with Bader's analysis of the density", "program": "our DFT code", "known_error": "In our tests on over 100 crystals, our DFT code's and VASP's mean charges of an element differed by 0.01 e in the median, and by about 0.3 e at most, in perchlorates, where our DFT code's match a calculation with all the electrons."}, "notes": ["Sites are numbered by element in the order of the structure's list, and are given only where an element's atoms differ by 0.05 e or more.", "A Bader charge is not an oxidation state: in a salt it's usually smaller, and in an alloy it also counts how the atoms share the space.", "Our own script averages the atoms' charges, and gives any maximum of the density on a bond between two like atoms of a non-metal or metalloid to those atoms.", "Electrons between the atoms, as in an electride, count as an atom's unless the density has a maximum there.", "The values leave out spin–orbit coupling."], "structure": {"cell": {"a": 4.481, "c": 10.846}, "sites": [["Sr", "2g", 0, 0.5, 0.2528], ["Rh", "1a", 0, 0, 0], ["Rh", "1b", 0.5, 0.5, 0], ["Rh", "2g", 0, 0.5, 0.635], ["Au", "1c", 0.5, 0.5, 0.5], ["Sn", "1d", 0, 0, 0.5], ["Sn", "2g", 0, 0.5, 0.8747]], "relaxed_in": "r²SCAN", "starting_structure": "a calculated one from the Alexandria database"}, "values": {"mean_charges_e": {"Sr": 1.43, "Rh": -0.79, "Au": -0.6, "Sn": 0.29}, "charges_of_unlike_sites_e": {"Sn1": 0.39, "Sn2": 0.24}, "mean_basin_volumes_Å3": {"Sr": 18.6, "Rh": 22.8, "Au": 23.5, "Sn": 21.9}}, "ground_state": {"method": "r²SCAN", "program": "our DFT code", "energy_above_hull_meV_per_atom": 59, "magnetic_order": "none"}, "run_times": {"this_property": ["Our DFT code, r²SCAN single point with Bader charges (10 atoms, 384 k-points): 42 s on 4 vCPUs (AMD EPYC)."]}}